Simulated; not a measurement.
{"formula": "IrAs3O9", "space_group": "P-1", "property": "band gap", "method": {"name": "HSE06, without phonons or spin–orbit coupling, but for the values that name the coupling", "program": "dft", "known_error": "We have no test on such crystals, and in our tests on nine compounds of Pd, Pt or Ir without moments, none an oxide, fluoride or chloride, HSE06 missed the measured gap by 0.3 eV on average, either way."}, "notes": ["If this gap lies between the filled and the empty d levels of Ir, excitations within that shell can absorb light far below it.", "The change that spin–orbit coupling makes to the gap is from HSE06 made self-consistent with it.", "Coordinates of k are in the reciprocal axes of the conventional cell."], "structure": {"cell": {"a": 5.227, "b": 7.507, "c": 10.478, "alpha": 96.95, "beta": 93.08, "gamma": 92.76}, "sites": [["Ir", "1a", 0, 0, 0], ["Ir", "1g", 0, 0.5, 0.5], ["As", "2i", 0.2212, 0.3113, 0.2286], ["As", "2i", 0.4679, 0.036, 0.8201], ["As", "2i", 0.4982, 0.3387, 0.6356], ["O", "2i", 0.0715, 0.2596, 0.0845], ["O", "2i", 0.079, 0.2932, 0.3651], ["O", "2i", 0.1594, 0.069, 0.8384], ["O", "2i", 0.1834, 0.3643, 0.6313], ["O", "2i", 0.3262, 0.8846, 0.057], ["O", "2i", 0.3374, 0.6485, 0.4953], ["O", "2i", 0.3541, 0.5286, 0.2276], ["O", "2i", 0.4522, 0.8733, 0.3198], ["O", "2i", 0.4988, 0.1891, 0.2342]], "relaxed_in": "r²SCAN", "starting_structure": "a guess, made by putting other elements into another crystal's structure, and relaxing or resizing it with learned potentials"}, "values": {"band_gap_eV": 2.6, "gap_type": "indirect", "valence_top_at": "zone-boundary point k = (0.5, −0.5, 0.5)", "conduction_bottom_at": "Γ", "least_direct_gap_eV": 2.68, "least_direct_gap_at": "Γ", "band_gap_with_spin_orbit_eV": 2.41, "least_direct_gap_with_spin_orbit_eV": 2.49}, "ground_state": {"method": "r²SCAN", "program": "dft", "energy_above_hull_meV_per_atom": 77, "band_gap_eV": 1.39, "band_gap_with_spin_orbit_eV": 1.23, "magnetic_order": "none"}, "run_times": {"this_property": ["HSE06 single point with band energies (26 atoms, 40 k-points, bands at 5 k-points): 36 s on 32 vCPUs (Intel Xeon).", "HSE06 single point (26 atoms, 12 k-points): 24 s on 16 vCPUs (AMD EPYC).", "HSE06+SOC single point (26 atoms, 12 k-points): 2.8 min on 16 vCPUs (AMD EPYC).", "Together these used 70 vCPU-minutes."]}}